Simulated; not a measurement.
{"formula": "Cu2HfTe2Se", "space_group": "C2/m", "property": "point defect", "of": {"defect": "Cu on Hf's site"}, "method": {"name": "HSE06 supercell at one k-point, with the atoms held where r²SCAN left them after a search in PBEsol, and corrected for its size", "program": "VASP 6.6.1, with our DFT code for the band gap and the permittivities, our DFT code for the step to the valence-band top, and pydefect 0.10.1 for the correction", "known_error": "This sort of defect wasn't checked systematically, but donors' levels deeper than 0.1 eV were 0.3 eV from measured ones on average, and anion vacancies' 0.5 eV. Any check of this hybrid's levels against measurement, here or in the notes, used r²SCAN's step from the supercell's highest filled level to the valence-band top. None was repeated with the hybrid's own step, which is used here. That step is calculated in our DFT code, and is taken to be the same in VASP."}, "notes": ["Charges from +1 to −3 were calculated, in a supercell of 48 atoms whose images lie 10.8 Å apart. There, at one mean-value k-point, away from Γ, VASP relaxed 17 defect structures with PBEsol, and then, with r²SCAN, the best at each charge that the defect held. A relaxation stops, often at its first step in the second functional, once it is predicted to gain under 4 meV more in the first or 8 meV in the second, and that gain is counted. One that runs out of steps may have up to 50 meV left. The size correction (after Kumagai and Oba) uses a static permittivity of 11 to 20 by axis.", "Each charge's spin was chosen at a k-point that splits degenerate levels, and in PBEsol unless another came close there, so a higher one may be the true one. Only the nearest neighbours are listed, so longer bonds may be left out.", "The remaining notes are on the crystal's structure and ground state.", "r²SCAN puts Cu's and Ag's filled d levels too high, so such a compound's gap is typically 0.6 to 1.1 eV too narrow, and can close."], "caution": "Some of these results are doubtful; see the notes after them.", "values": {"host_band_gap_eV": 0.89, "stable_charges": null, "transition_levels": [{"charges": "0/-1", "above_valence_band_eV": null, "below_conduction_band_eV": null}, {"charges": "-1/-2", "above_valence_band_eV": null, "below_conduction_band_eV": null}, {"charges": "-2/-3", "above_valence_band_eV": 0.67, "below_conduction_band_eV": 0.22}]}, "structure": {"cell": {"a": 19.885, "b": 4.021, "c": 7.238, "beta": 98.39}, "sites": [["Cu", "4i", 0.0451, 0, 0.1569], ["Cu", "4i", 0.287, 0, 0.5761], ["Hf", "4i", 0.3579, 0, 0.9488], ["Te", "4i", 0.2498, 0, 0.2166], ["Te", "4i", 0.419, 0, 0.6294], ["Se", "4i", 0.083, 0, 0.854]], "relaxed_in": "r²SCAN", "starting_structure": "a calculated one from the Open Quantum Materials Database"}, "ground_state": {"method": "r²SCAN", "program": "our DFT code", "energy_above_hull_meV_per_atom": 14, "magnetic_order": "none"}, "notes_on_the_results": {"notes": ["VASP then ran HSE06 on four of the defect's structures and on the perfect cell, with the atoms held. Those are the states that were stable in r²SCAN or might become so, with any other spin that lay lowest in PBEsol but that neither of the two could hold, and the hybrid hasn't tested any other charge. The valence-band top is the perfect cell's highest level, moved by HSE06's own step from its k-point to the true top, and the gap of 0.9 eV is HSE06's by our DFT code. These values leave out spin–orbit coupling, which narrows the ground state's gap by 0.09 eV. The step from the perfect cell's highest filled level to the valence-band top is 0.38 eV, by two HSE06 runs in our DFT code on r²SCAN's structures: the perfect supercell at its one k-point, and the crystal's own cell on a k-mesh. Having only one k-point shifts that level, usually downwards through the exact exchange, and counting the step from it cancels that error.", "As the Fermi level rises through the gap, the defect's charge seems to go from 0 to −1, then −2, then −3. (0/−1) isn't settled: at a charge of 0, a further hole may well be held like the one before it, but this method can't show by how much. (−1/−2) isn't settled: at a charge of −1, a further hole may well be held like the one before it, but this method can't show by how much. (−2/−3) lies 0.67 eV above the valence-band top and 0.22 eV below the conduction-band bottom. It isn't known whether the defect can turn positive.", "Counting from the valence-band top, the study from r²SCAN's energies, in the same gap, has (0/−1) not settled; (−1/−2) at 0.08 eV; (−2/−3) at 0.86 eV.", "At a charge of −3, it has 2 Se at 2.44 Å, 3 Cu at 2.52 to 2.96 Å and 1 Te at 2.58 Å, where Hf had 2 Se at 2.64 Å, 4 Te at 2.76 to 3.10 Å and 3 Cu at 2.86 to 2.96 Å (of which 3 Te are now 3.68 to 3.76 Å away), and lies 0.9 Å off the site. At a charge of −2, with one unpaired electron and 43% of the atoms' spin on one Te and one Cu, it has 2 Se at 2.38 to 2.41 Å, 2 Cu at 2.48 to 2.55 Å and 1 Te at 2.58 Å, where Hf had 2 Se at 2.64 Å, 4 Te at 2.76 to 3.10 Å and 3 Cu at 2.86 to 2.96 Å (of which 1 Cu is now 3.42 Å away and 3 Te are now 3.80 to 3.96 Å away), and lies 1.1 Å off the site.", "In HSE06 some of the charge is in a band at a charge of 0 and −1, so those are left out.", "Where Cu has a partly filled d or f shell, its levels are less sure, since its structures and spins come from semilocal functionals, and a hybrid too can misplace such a shell. That near the conduction-band bottom, and at so high a charge, (−2/−3) may not lie in the gap at all, given the error of the correction for the cell's size.", "These further numbers aren't settled. States at a charge of 0 and −1 aren't counted, since some of the charge is in a band. If they are counted, then by HSE06's own states, at 0, −1, −2 and −3, (0/−1) lies 0.06 eV inside the valence band, and (−1/−2) lies 0.14 eV above the valence-band top. The energy of so spread a hole depends on the cell. At its one k-point, the perfect crystal's highest filled level lies 0.38 eV below the valence-band top, and the hole gains up to 0.11 eV by exchange with itself."]}, "run_times": {"this_property": ["Our DFT code, r²SCAN single point (12 atoms, 36 k-points): 14 s on 4 vCPUs (AMD EPYC).", "Our DFT code, HSE06 single point with band energies (12 atoms, 64 k-points, bands at 4 k-points): 6.8 min on 16 vCPUs (AMD EPYC).", "Our DFT code, HSE06 single point (12 atoms, 64 k-points): 3.2 min on 16 vCPUs (AMD EPYC).", "Our DFT code, r²SCAN single point with band energies (12 atoms, 80 k-points, bands at 4 k-points): 19 s on 4 vCPUs (AMD EPYC).", "Our DFT code, r²SCAN DFPT Γ-point phonons, permittivity and Born charges with their ground state (12 atoms, 135 k-points, 375-point k-mesh for the density and further k-points of its own for the field's response): 5.8 min on 16 vCPUs (AMD EPYC).", "pydefect, finite-size charge corrections, 21 runs: 2 to 3 s each on 4 vCPUs, summing to 44 s.", "Our DFT code, HSE06 single point of the perfect supercell for the step to the valence-band top (48 atoms, 1 k-point): 86 s on 16 vCPUs (Intel Xeon).", "Our DFT code, HSE06 single point with band edges for the step to the valence-band top (12 atoms, 84 k-points): 2.1 min on 16 vCPUs (Intel Xeon).", "Its runs, timed or not, include those on the perfect crystal, and the semilocal search for the defect's structures."]}}